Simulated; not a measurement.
{"formula": "K2PuF6", "space_group": "Immm", "property": "band gap", "method": {"name": "HSE06, without phonons or spin–orbit coupling", "program": "dft", "known_error": "We have no test on such magnets, and in our tests on four magnetic dioxides of actinides HSE06 missed the measured gap by 0.3 eV on average."}, "notes": ["The least direct gap is taken within one spin.", "Spin–orbit coupling, which is left out, splits a partly filled f shell, and may change this gap markedly.", "Coordinates of k are in the reciprocal axes of the conventional cell.", "The remaining notes are on the crystal's structure and ground state.", "A partly filled 5f shell has several states in r²SCAN, and a calculation can end in one that is up to 0.1 eV per atom above the lowest, with another gap and another ranking of the magnetic orders.", "r²SCAN puts the filled 5f levels of plutonium too high and the empty ones too low, so the real gap may be much wider than r²SCAN's, as it was by 1.5 to 2 eV in our tests of three dioxides.", "r²SCAN can choose the wrong magnetic order, or give one to a crystal that really has none."], "caution": "The crystal's structure or ground state is in some doubt; see the notes after the results.", "structure": {"cell": {"a": 4.043, "b": 6.151, "c": 12.175}, "sites": [["K", "4i", 0, 0, 0.3326], ["Pu", "2a", 0, 0, 0], ["F", "4h", 0, 0.3014, 0.5], ["F", "8l", 0, 0.2255, 0.14]], "relaxed_in": "r²SCAN", "starting_structure": "a calculated one, made by putting other elements into a structure from the Materials Project or the Crystallography Open Database and relaxing it with the learned potential PET-OMat"}, "values": {"band_gap_eV": 3.64, "gap_type": "indirect", "valence_top_at": "Γ", "conduction_bottom_at": "zone-boundary point k = (0.5, 0, 0.5)", "least_direct_gap_eV": 3.71, "least_direct_gap_at": "zone-boundary point k = (0.5, 0, 0.5)", "band_gap_with_spin_orbit_eV": null}, "ground_state": {"method": "r²SCAN", "program": "dft", "energy_above_hull_meV_per_atom": 0, "band_gap_eV": 1.42, "band_gap_with_spin_orbit_eV": 1.29, "magnetic_order": "ferromagnetic", "kind_of_order_is_decided_in_this_method": false}, "notes_on_the_results": {"notes": ["Both edges belong to the majority spin.", "HSE06 with spin–orbit coupling isn't set up here for magnets. The change that the coupling makes in r²SCAN would leave a gap of 3.50 eV, but what it does to this partly filled shell there needn't hold in HSE06.", "The remaining notes are on the crystal's structure and ground state.", "The ground state's moments on plutonium are the spins alone, without the orbital moments that spin–orbit coupling brings. The real moments on plutonium, and their order, may be quite different, or they may vanish.", "The magnetic order is undecided, since the lowest states are too close to rank with confidence.", "A run with spin–orbit coupling can settle in several states, so it was started both afresh and from the saved density of a run without the coupling. The start from the density gives the values with the coupling, since it ended 52 meV per Pu atom below the fresh start, which had a gap of 1.38 eV. These starts can't rule out a still lower state. Each run that read the density was on the DFT code, and its time includes a repeat of the run that saved it."]}, "run_times": {"this_property": ["HSE06 single point with band energies, 2 runs (9 atoms, 48 k-points, bands at 3 k-points, spin-polarised): 93 s to 2.4 min each on 16 vCPUs (AMD EPYC).", "PBEsol+U single point, 2 runs (9 atoms, 16 k-points, spin-polarised): 5 to 6 s each on 4 vCPUs (AMD EPYC).", "PBEsol+U search for the lowest filling of the orbitals (9 atoms, 16 k-points, spin-polarised, light settings): 43 s on 4 vCPUs (AMD EPYC).", "Together these used 67 vCPU-minutes."]}}